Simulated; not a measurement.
{"formula": "Hf5Zr", "space_group": "P-62m", "property": "relaxed structure and formation energy", "method": {"name": "r²SCAN", "program": "dft", "known_error": "On alloys and other crystals with few anions or none in our tests, it missed measured formation enthalpies by 0.05 eV per atom and volumes by 1.5% on average. Its competing phases and elements may have used any of our builds. Put on one zero, their energies agreed within 0.13 meV per atom in nine of ten, but about one magnetic run in fifty ended in another state."}, "notes": ["A learned potential took the relaxation's first steps, and DFT finished it. No distortion of lower symmetry was looked for, except any that an order of spins or orbitals brings, so the crystal may be unstable against one.", "The values with spin–orbit coupling rest on a further run, with no atom moved. All the others leave it out.", "The hull is built from a list of measured and predicted phases of these elements, in the same method. Most of those were relaxed by a learned potential and then loosely by DFT, which in a few left the potential's cell as it was.", "In our tests the cohesive energies of 22 transition metals missed by 0.4 eV per atom on average, and a compound carries its elements' errors in proportion.", "The states at the Fermi level are averaged over about 0.1 eV.", "A label such as Hf1 counts that element's sites, in the structure's order.", "The formation energy is relative to hcp Hf and ω-Zr (lower in r²SCAN than its usual form).", "Our list of phases has no other structure of this formula, so none was compared."], "structure": {"cell": {"a": 5.555, "c": 5.064}, "sites": [["Hf", "2c", "1/3", "2/3", 0], ["Hf", "3g", 0.3365, 0, 0.5], ["Zr", "1a", 0, 0, 0]], "relaxed_in": "r²SCAN", "before_relaxation": {"source": "a calculated one from the Open Quantum Materials Database", "space_group": "P-62m", "cell": {"a": 5.543, "c": 5.077}, "sites": [["Hf", "2c", "1/3", "2/3", 0], ["Hf", "3g", 0.3357, 0, 0.5], ["Zr", "1a", 0, 0, 0]]}}, "values": {"formation_energy_eV_per_atom": 0.005, "energy_above_hull_meV_per_atom": 12, "cohesive_energy_eV_per_atom": 6.25, "band_gap_eV": 0.0, "states_at_fermi_level_per_eV_per_atom": 0.65, "unenhanced_sommerfeld_coefficient_mJ_per_K2_per_mol_of_atoms": 1.53, "density_g_per_cm3": 12.07, "volume_Å3_per_atom": 22.55, "magnetic_order": "none", "formation_energy_with_spin_orbit_eV_per_atom": 0.004, "band_gap_with_spin_orbit_eV": 0.0, "states_at_fermi_level_with_spin_orbit_per_eV_per_atom": 0.66, "dimensions_of_bonding": 3, "is_polar": false, "nearest_neighbours_Å": {"Hf–Hf": 3.13, "Hf–Zr": 3.15}, "neighbours": {"Hf1": "9 Hf (6 at 3.13 and 3 at 3.21 Å) and 3 Zr at 3.21 Å [anticuboctahedron]", "Hf2": "10 Hf (4 at 3.13, 4 at 3.19 and 2 at 3.24 Å) and 2 Zr at 3.15 Å [anticuboctahedron]", "Zr": "12 Hf (6 at 3.15 and 6 at 3.21 Å) [anticuboctahedron]"}, "lowest_mixture_of_other_formulas": [{"formula": "Hf", "share_of_atoms": 0.75}, {"formula": "HfZr2", "space_group": "P6/mmm", "share_of_atoms": 0.25, "formation_energy_eV_per_atom": -0.03, "structure_is_from": "OQMD"}], "energy_above_that_mixture_meV_per_atom": 12}, "notes_on_the_results": {"notes": ["The relaxed crystal is itself among the listed phases, one from OQMD.", "No lower state came from starting with parallel spins."]}, "run_times": {"relaxation_and_ground_state": ["The learned potential PET-MAD, first guess at the structure, which DFT may not use (6 atoms): 14 s on 4 vCPUs (AMD EPYC).", "r²SCAN single point, 5 runs (6 atoms): from 10 s (7×7×7 k-mesh, light settings) to 20 s (810 k-points) on 4 vCPUs (AMD EPYC), summing to 75 s.", "r²SCAN relaxation (6 atoms, 392 k-points, 5 steps): 16 s on 4 vCPUs (AMD EPYC).", "r²SCAN single point with band energies (6 atoms, 392 k-points, bands at 147 k-points): 31 s on 4 vCPUs (AMD EPYC).", "r²SCAN single point with density of states (6 atoms, 162 k-points, 1,296-point k-mesh for the density of states): 19 s on 4 vCPUs (AMD EPYC).", "r²SCAN+SOC single point with density of states (6 atoms, 162 k-points, 1,296-point k-mesh for the density of states): 19 s on 16 vCPUs (AMD EPYC).", "Together these used 15 vCPU-minutes."]}}